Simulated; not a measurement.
{"formula": "K2PbCu(NO2)6", "space_group": "Fmmm", "property": "orbital make-up of the electronic states", "method": {"name": "r²SCAN+U (U = 3 eV on Cu), with Löwdin's projections of the states", "program": "our DFT code", "known_error": "In our tests on eleven compounds of Cr to Ni, VASP's U, which acts on other orbitals than our DFT code's, gave the d states 1 to 9 points more of the valence edge, in one made the lowest empty state another band's, and moved the d states' centre up by up to 0.4 eV and the anion's p down by up to 0.6 in the five where those were compared, while another choice of orbitals often changes a share by 10 to 60% of itself."}, "notes": ["Our DFT code projects the states on free atoms' orbitals, made orthogonal by Löwdin's method, and our own script averages over energy, so counts and shares are approximate.", "A shell's centre is the mean energy of the middle 80% of its filled states, over all its element's atoms, and its marks are the means around their 10% and 90% points. Its count includes its share of the bonds, so a formally empty shell has one too.", "What a shell has below the lowest energy that is counted, as in the 2s bands of N, O and F, is left out, so its count can be short.", "Energies are from the valence-band top, and states are counted down to −12 eV, or −17 for K 3p and Pb 6s. A shell may have gaps between its marks, so its centre is a mean and needn't be a level. Weight in a distant band can pull a mark far out, and the centre too.", "The U lowers the filled states of the shell that it acts on and raises the empty ones, so these figures depend on its size.", "The shares of the highest filled and the lowest empty state are means over any states that are degenerate with them. Those within 0.3 eV can differ, since a flatter band nearby can outweigh that state.", "The rest of the states lies in shells that aren't named, such as most elements' outer s, or in no orbital, as between the atoms. Most metals' empty p shells aren't projected on, so their neighbours' counts and shares take in part of that weight.", "These states are calculated without spin–orbit coupling, which would split Pb 6p.", "The remaining notes are on the crystal's structure and ground state.", "In our tests on ten oxides and oxychlorides of divalent Cu, the gap in r²SCAN with a U missed measured ones by 0.4 eV on average, and was from 1.0 too narrow to 0.4 too wide.", "r²SCAN+U can choose the wrong magnetic order, or give one to a crystal that really has none.", "Where Cu is beyond divalent, the gap and the moments can be false: r²SCAN with a U gave both to LaCuO₃, whose films are paramagnetic metals (Wang et al., arXiv:2504.07369, 2025).", "With a U, an order of the d orbitals can distort a crystal far more than it really does."], "caution": "The crystal's structure or ground state is in some doubt; see the notes after the results.", "structure": {"cell": {"a": 10.472, "b": 10.504, "c": 10.992}, "sites": [["K", "8f", 0.25, 0.25, 0.25], ["Pb", "4a", 0, 0, 0], ["Cu", "4b", 0, 0, 0.5], ["N", "8g", 0.305, 0, 0], ["N", "8h", 0, 0.3047, 0], ["N", "8i", 0, 0, 0.2898], ["O", "16m", 0, 0.1014, 0.2302], ["O", "16n", 0.2446, 0, 0.0971], ["O", "16o", 0.1019, 0.2443, 0]], "relaxed_in": "r²SCAN+U (U = 3 eV on Cu)", "starting_structure": "a measured one from the Crystallography Open Database"}, "values": {"filled_shells": {"K 3p": {"electrons_per_atom": 6.0, "centre_eV": -13.45, "lower_mark_eV": -13.5, "upper_mark_eV": -13.4}, "Pb 6s": {"electrons_per_atom": 2.0, "centre_eV": -6.14, "lower_mark_eV": -9.2, "upper_mark_eV": -1.3}, "Pb 6p": {"electrons_per_atom": 1.0, "centre_eV": -3.07, "lower_mark_eV": -9.3, "upper_mark_eV": -1.0}, "Cu 3d": {"electrons_per_atom": 9.3, "centre_eV": -4.12, "lower_mark_eV": -5.8, "upper_mark_eV": -2.6}, "N 2p": {"electrons_per_atom": 2.5, "centre_eV": -7.8, "lower_mark_eV": -9.0, "upper_mark_eV": -3.1}, "O 2p": {"electrons_per_atom": 4.3, "centre_eV": -4.89, "lower_mark_eV": -8.9, "upper_mark_eV": -1.9}}, "shares_within_0.3_eV_of_the_valence_band_top_percent": {"O 2p": 46, "N 2p": 18, "Cu 3d": 13, "Pb 6s": 5, "Pb 6p": 1, "the rest": 16}, "shares_within_0.3_eV_of_the_conduction_band_bottom_percent": {"Cu 3d": 48, "O 2p": 17, "N 2p": 15, "Pb 6p": 3, "Pb 6s": 1, "the rest": 16}, "shares_of_the_highest_filled_state_percent": {"O 2p": 49, "N 2p": 16, "Cu 3d": 11, "Pb 6s": 7, "the rest": 17}, "shares_of_the_lowest_empty_state_percent": {"Cu 3d": 49, "O 2p": 16, "N 2p": 16, "Pb 6p": 4, "the rest": 15}}, "ground_state": {"method": "r²SCAN+U", "program": "our DFT code", "energy_above_hull_meV_per_atom": 136, "magnetic_order": "antiferromagnetic"}, "notes_on_the_results": {"notes": ["The highest energy at which K 3p holds most of the states is −13.40 eV, and the next band begins 0.55 eV above that.", "The remaining notes are on the crystal's structure and ground state.", "The crystal's relaxation began in space group Fm-3 with 22 atoms in the primitive cell, and didn't keep that symmetry.", "The electrons with a U may settle in several states, and this is the lowest that a search found in this cell."]}, "run_times": {"this_property": ["Our DFT code, r²SCAN+U single point with density of states (44 atoms, 75 k-points, 405-point k-mesh for the density of states, spin-polarised): 5.1 min on 16 vCPUs (AMD EPYC)."]}}